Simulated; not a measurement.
{"formula": "NbB2", "space_group": "P6/mmm", "property": "pair of antisites", "of": {"defect": "B and Nb on each other's sites", "charge": 0}, "method": {"name": "r²SCAN supercell, relaxed in a fixed cell", "program": "dft", "known_error": "It wasn't checked against measurement; in seven tests a larger cell changed it by up to 0.34 eV, and may change it by more where the two atoms aren't neighbours or leave their sites."}, "notes": ["Two nearby atoms of unlike elements, from among B and Nb, were exchanged in a supercell of 81 atoms that repeats every 9.3 Å, and all atoms were relaxed in the fixed cell."], "structure": {"cell": {"a": 3.103, "c": 3.322}, "sites": [["Nb", "1a", 0, 0, 0], ["B", "2d", "1/3", "2/3", 0.5]], "relaxed_in": "r²SCAN", "starting_structure": "a calculated one from the Materials Project"}, "values": {"energy_to_exchange_two_nearby_atoms_eV": 8.97}, "ground_state": {"method": "r²SCAN", "program": "dft", "energy_above_hull_meV_per_atom": 0, "magnetic_order": "none"}, "notes_on_the_results": {"notes": ["The cheapest pair that stays exchanged is B–Nb (3.95 Å), whose exchange takes 8.97 eV.", "The mean distance to the atoms that were nearest to each site goes from 1.79 to 2.33 Å with Nb on B's site and from 2.44 to 2.42 Å with B on Nb's site. The distances that shorten by 0.4 Å or more, to under 3.6 Å, are 1 Nb–Nb from 3.95 to 3.17 Å, 4 B–Nb from 3.10 to 2.41 Å, 2 B–B from 2.44 to 1.74 Å, 1 B–B from 2.44 to 1.87 Å, 2 B–Nb from 3.95 to 3.30 Å, 1 B–B from 3.32 to 2.40 Å and 10 more, which may include new bonds. Besides, 2 B and 1 Nb move by 0.9 to 1.5 Å.", "A learned potential (PET-OMat) gave DFT its first guess, and found no other low minimum by pushing the atoms around this pair, leaving aside any in which it goes back. B–Nb (2.44 Å) doesn't count, since on relaxing one of the two atoms goes back to its own site."]}, "run_times": {"this_property": ["The learned potential PET-OMat, relaxations of a supercell with an antisite pair, 2 runs (81 atoms, 1 defect position): 21 to 48 s each on 16 vCPUs.", "r²SCAN relaxation in a fixed cell, 3 runs (81 atoms, 3×3×3 k-mesh): from 4.8 min (6 steps) to 13 min (18 steps) on 16 vCPUs, summing to 25 min.", "r²SCAN single point, 5 runs (81 atoms): from 2.6 min (3×3×3 k-mesh, spin-polarised) to 15 min (294 k-points) on 16 vCPUs (Intel Xeon), summing to 28 min.", "r²SCAN single point, 2 runs (3 atoms): 1 s (9×9×9 k-mesh) and 3 s (7,938 k-points) on 4 vCPUs (AMD EPYC).", "Together these used 14 vCPU-hours.", "Its runs, timed or not, include those on the perfect crystal."]}}